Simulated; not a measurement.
{"formula": "Ac(BH4)3", "space_group": "Fm-3c", "property": "relaxed structure and formation energy", "method": {"name": "r²SCAN", "program": "dft", "known_error": "On compounds other than oxides and halides in our tests, it missed measured formation enthalpies by 0.06 eV per atom and volumes by 1.6% on average."}, "notes": ["A learned potential took the relaxation's first steps, and DFT finished it. No distortion of lower symmetry was looked for, except any that an order of spins or orbitals brings, so the crystal may be unstable against one.", "The values with spin–orbit coupling rest on a further run, with no atom moved. All the others leave it out.", "The hull is built from a list of measured and predicted phases of these elements, in the same method. Most of those were relaxed by a learned potential and then loosely by DFT, which in a few left the potential's cell as it was.", "The formation energy leaves out zero-point energy, which matters with so much hydrogen.", "Through its 12 H, Ac shares edges with 6 B. Through its 4 H, B shares edges with 2 Ac.", "The formation energy is relative to fcc Ac, α-rhombohedral B and H₂ molecules.", "Our list of phases has no other structure of this formula, so none was compared.", "Actinium has no stable isotope, so this crystal is radioactive.", "The gap in r²SCAN is typically 20 to 30% too narrow, by our tests.", "With spin–orbit coupling a gap in r²SCAN is usually too narrow, so it needn't be nearer the real one than the gap without."], "values": {"formation_energy_eV_per_atom": -0.356, "energy_above_hull_meV_per_atom": 0, "cohesive_energy_eV_per_atom": 3.49, "band_gap_eV": 5.8, "gap_is_direct": true, "least_direct_gap_eV": 5.8, "density_g_per_cm3": 2.05, "volume_Å3_per_atom": 13.73, "magnetic_order": "none", "formation_energy_with_spin_orbit_eV_per_atom": -0.354, "band_gap_with_spin_orbit_eV": 5.61, "least_direct_gap_with_spin_orbit_eV": 5.61, "dimensions_of_bonding": 3, "is_polar": false, "nearest_neighbours_Å": {"B–H": 1.22, "Ac–H": 2.56}, "neighbours": {"Ac": "12 H at 2.56 Å [distorted AcH₁₂ icosahedron]", "B": "4 H at 1.22 Å", "H": "1 B at 1.22 Å and 1 Ac at 2.56 Å"}, "lowest_mixture_of_other_formulas": [{"formula": "H2", "share_of_atoms": 0.422}, {"formula": "AcB12H12", "space_group": "P31c", "share_of_atoms": 0.391, "formation_energy_eV_per_atom": -0.296, "structure_is_by_analogy": true}, {"formula": "AcH3", "space_group": "Fm-3m", "share_of_atoms": 0.188, "formation_energy_eV_per_atom": -0.675, "structure_is_from": "the Materials Project"}], "energy_above_that_mixture_meV_per_atom": -113}, "structure": {"cell": {"a": 12.069}, "sites": [["Ac", "8b", 0, 0, 0], ["B", "24c", 0.25, 0, 0], ["H", "96i", 0, 0.0846, 0.1941]], "relaxed_in": "r²SCAN", "before_relaxation": {"source": "a guess, made by putting other elements into another crystal's structure, and relaxing or resizing it with learned potentials", "space_group": "Fm-3c", "cell": {"a": 12.055}, "sites": [["Ac", "8b", 0, 0, 0], ["B", "24c", 0.25, 0, 0], ["H", "96i", 0, 0.086, 0.196]]}}, "notes_on_the_results": {"notes": ["The relaxed crystal is itself among the listed phases, one built by analogy with a form of PrB₃H₁₂.", "No moments survive from a start with parallel spins.", "The band gap is direct, at Γ."]}, "run_times": {"relaxation_and_ground_state": ["The learned potential PET-MAD, first guess at the structure, which DFT may not use (32 atoms): 16 s on 4 vCPUs (AMD EPYC).", "r²SCAN single point, 3 runs (32 atoms): from 7 s (16 k-points) to 29 s (3×3×3 k-mesh, spin-polarised) on 4 vCPUs (Intel Xeon), summing to 51 s.", "r²SCAN relaxation (32 atoms, 3×3×3 k-mesh, 5 steps): 17 s on 16 vCPUs (Intel Xeon).", "r²SCAN single point with band energies (32 atoms, 3×3×3 k-mesh, bands at 22 k-points): 6 s on 16 vCPUs (Intel Xeon).", "r²SCAN single point with band energies (32 atoms, 3×3×3 k-mesh, bands at 2 k-points): 11 s on 4 vCPUs (Intel Xeon).", "r²SCAN+SOC single point with band energies, 2 runs (32 atoms, 16 k-points): 29 s (bands at 6 k-points) and 2.2 min (with a search for the band edges over many further k-points) on 16 vCPUs (Intel Xeon).", "Together these used 54 vCPU-minutes."]}}